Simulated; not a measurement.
{"material": "amorphous SiO₂/largely crystalline HfO₂ with an oxide layer of P, at 10.9×10¹⁴ cations/cm²", "family": "thinner and thicker dipole layers between amorphous silica and largely crystalline hafnia", "design": {"dopant": "P", "codopant": null, "share": 50, "cations": 12}, "added_cations_1e14_per_cm2": {"P": 10.88}, "method": "Learned potentials made this structure. NEP89 quenched the two films, and PET-MAD relaxed them, and then, with every mass set to 25 u, melted the middle of the stack at 5000 K, held it at 3200 K for 4.5 ps, cooled it to 1400 K in 9 ps and then to 100 K, and relaxed it. r²SCAN at 500 eV (PAW, Γ point, dipole correction) then relaxed it for up to 12 steps, towards 0.12 eV/Å. Atoms tagged 0 stayed where the potentials put them, and those tagged 2 moved as one body. The undoped stacks' and crystalline oxides' values were calculated beforehand in the DFT code, with the same PAW files. A threshold shift is the vacuum step of a blank, which is the same stack with a layer of HfO₂, less this stack's. In trials with P alone, at eight cations a cell, no chain of bonds joined the silica to the hafnia in 3 of 16 cells. The shift of such a cell is that of two separate faces with the oxide between them, and not of a bonded gate stack. The blank's layer has as many cations as this one. What HSE06 adds to the blank is taken from a blank with eight. No cell was tested for whether bonds still join the silica to the hafnia.", "check_against_measurements": "At this dose the method failed its check. With La, Al and Y, mean shifts from the blank were 0.37 V off, where predicting no shift gives 0.29, though the three came out in the measured order. From the stack with no layer, which wasn't the check's zero, they were 0.20 V off. The measured values were interpolated or scaled from other doses, and the other elements and quantities are unchecked at this one. No measured shift was compared for P.", "limits": "There is no silicon channel, gate metal or fixed charge, and the layer was put at the interface by hand. The potentials have no explicit long-range electrostatics. PET-MAD's energies favour large dipoles more than r²SCAN's do, so it probably exaggerates differences between layers. The slab's free faces can set its gap. The melt's height is fixed by an assumed volume for each oxide, which the added thickness mostly repeats.", "note": "This is one small glass. Its step scatters from glass to glass by 0.6 to 1.2 V, depending on the layer, so only the mean of many is a prediction. A state's shares are as the DFT code divides it among the atoms, and another division would give other shares.", "zero_of_the_shifts": "The blank only adds HfO₂ to HfO₂, which should shift nothing, yet its vacuum step lies 0.41 ± 0.05 V from that of the stack with no layer, for an unknown cause. So the zero of these shifts is unsure by about that much, and those from the blank were mostly more negative than the measured ones.", "threshold_shift_of_all_cells_V": {"mean": -1.039, "standard_error": 0.156, "cells": 119, "mean_from_the_stack_with_no_layer": -0.634}, "r2SCAN": {"vacuum_step_hafnia_less_silica_eV": -2.679, "slab_gap_eV": 3.451, "highest_filled_state_shares": {"Si": 0.04, "O": 0.95, "Hf": 0.0, "P": 0.01}, "lowest_empty_state_shares": {"Si": 0.0, "O": 0.39, "Hf": 0.61, "P": 0.0}, "threshold_shift_V": 0.564, "largest_force_left_eV_per_angstrom": 0.092, "dopants": {"P": {"effective_coordination_number": 3.78, "oxygen_bond_angstrom": 1.535, "share_of_its_oxygens_on_Si": 0.18, "share_of_its_oxygens_on_Hf": 0.34}}, "Si_O_Si_bridges": 45, "oxygens_on_one_Si": 7, "O_O_bonds": 0}, "structure_from_the_learned_potentials": {"cell_angstrom": [10.5, 10.5, 32.0], "elements": "Si O Si O Si O Si Si O O O Si O Si O O O Si O O O O Si O Si O O O O Si O O O O O O Si Si Si Si Si O O O O O Si O O O O O O O O O Si O O O Si Si O O O Si O Si O O Si Si O O Hf Hf O O Hf O Hf O O O O Hf Hf O Hf O Hf O O Hf O O O O O Hf O Hf O O O O Hf O O O O Hf O O Hf O O Hf Hf O O Hf O Hf Hf O Hf O O O Hf O O O Hf O O O O O O Hf Hf O P O P O O O P O P O P O P O O O O O O P P O P O P O O O O O O O O O O O O O O O P P", "tags": "010100001111110111111101100110010010111010000111100000100001010011010010121221122121122112221112211121211111221211112211122212121221221222121222111111111111111111111111111111111111111111", "positions_angstrom": [[3.743, 9.258, 7.144], [4.751, 4.065, 10.901], [0.996, 9.025, 6.302], [4.211, 1.536, 10.741], [5.669, 6.847, 7.31], [3.729, 0.395, 7.357], [1.188, 6.043, 5.983], [9.689, 3.949, 5.751], [8.742, 9.006, 12.406], [2.604, 7.101, 12.686], [6.65, 4.358, 13.534], [8.706, 1.348, 9.205], [1.356, 7.639, 10.331], [1.425, 3.809, 10.488], [6.398, 7.084, 8.735], [7.432, 6.747, 13.091], [4.643, 2.63, 13.101], [7.98, 5.223, 13.242], [0.184, 4.458, 9.712], [8.753, 0.322, 10.482], [7.094, 1.854, 14.994], [2.195, 4.108, 14.08], [3.985, 4.706, 6.104], [1.024, 2.351, 11.083], [4.107, 1.306, 12.355], [5.349, 4.508, 5.178], [6.988, 3.467, 7.012], [8.786, 2.792, 9.906], [2.579, 0.857, 12.547], [10.188, 5.199, 8.417], [9.614, 4.097, 7.378], [0.194, 0.18, 12.255], [8.946, 6.193, 8.701], [3.477, 3.138, 6.342], [1.8, 5.097, 11.407], [4.702, 2.614, 8.424], [5.54, 3.792, 12.372], [7.632, 7.933, 12.055], [4.158, 2.945, 9.903], [4.295, 1.884, 7.04], [7.867, 3.72, 10.825], [2.595, 9.152, 5.994], [4.532, 5.652, 7.354], [8.241, 4.316, 5.046], [0.747, 9.041, 7.913], [2.665, 3.473, 9.526], [1.433, 6.649, 11.64], [8.034, 7.319, 10.662], [0.116, 6.718, 12.632], [8.18, 1.117, 6.008], [0.695, 7.567, 5.635], [9.844, 1.242, 8.017], [0.072, 10.287, 5.814], [0.232, 5.026, 5.165], [1.633, 10.315, 10.108], [2.716, 5.594, 5.579], [6.854, 4.629, 5.86], [5.634, 1.477, 6.227], [7.288, 1.22, 8.418], [6.747, 2.864, 11.584], [9.772, 1.103, 6.366], [9.139, 10.494, 12.033], [5.046, 8.304, 6.807], [3.22, 8.6, 8.537], [7.126, 4.859, 9.931], [7.586, 6.336, 9.499], [6.85, 6.189, 6.37], [1.753, 8.896, 9.27], [0.929, 5.877, 7.594], [10.278, 2.436, 5.567], [1.422, 0.794, 11.42], [7.044, 1.832, 6.922], [9.607, 4.982, 23.284], [3.045, 3.1, 24.941], [2.618, 4.061, 18.33], [1.796, 6.592, 26.528], [5.9, 4.847, 26.952], [9.468, 8.474, 23.1], [2.837, 9.866, 22.829], [0.65, 4.843, 26.954], [1.797, 3.094, 26.528], [3.727, 1.325, 23.05], [8.295, 3.094, 24.942], [6.39, 0.734, 22.402], [4.528, 3.324, 21.345], [9.708, 8.342, 25.424], [7.047, 3.095, 26.528], [1.919, 5.075, 22.488], [3.034, 3.324, 22.834], [0.652, 8.343, 26.948], [4.459, 8.346, 25.423], [5.574, 10.096, 25.138], [9.485, 3.171, 20.89], [5.545, 5.066, 20.787], [5.966, 6.876, 19.53], [0.652, 1.345, 26.951], [8.294, 6.598, 24.941], [9.401, 1.092, 23.22], [4.39, 6.657, 21.381], [5.523, 8.325, 21.129], [3.093, 4.848, 26.9], [8.49, 6.547, 22.784], [0.322, 6.591, 25.138], [4.193, 9.842, 21.249], [4.256, 8.381, 23.323], [1.782, 8.007, 22.623], [7.953, 10.192, 22.91], [7.027, 8.352, 22.4], [0.324, 3.095, 25.137], [3.043, 10.094, 24.94], [2.557, 10.167, 18.396], [9.709, 4.843, 25.425], [9.973, 6.547, 21.312], [1.369, 4.534, 19.722], [10.328, 1.509, 21.46], [6.667, 2.552, 17.29], [8.344, 1.348, 26.899], [1.795, 10.093, 26.525], [0.259, 8.447, 21.336], [1.251, 2.729, 22.135], [7.835, 8.48, 16.872], [9.709, 1.345, 25.424], [5.901, 1.345, 26.953], [7.045, 6.596, 26.527], [4.921, 1.276, 21.206], [3.094, 8.345, 26.898], [3.15, 6.573, 22.922], [3.093, 1.346, 26.893], [9.263, 8.607, 19.78], [8.341, 4.846, 26.896], [4.459, 4.846, 25.424], [8.667, 0.172, 20.86], [8.344, 8.345, 26.9], [8.293, 10.096, 24.942], [0.22, 4.595, 21.395], [5.573, 3.095, 25.139], [3.044, 6.595, 24.941], [5.902, 8.348, 26.951], [6.253, 8.76, 11.85], [0.32, 10.094, 25.138], [8.76, 0.15, 15.749], [4.461, 1.345, 25.422], [7.047, 10.095, 26.529], [5.573, 6.597, 25.137], [5.888, 2.87, 18.634], [9.622, 2.387, 14.887], [4.822, 9.068, 12.317], [2.002, 2.115, 18.036], [4.001, 5.581, 18.998], [6.018, 1.632, 19.524], [7.894, 9.917, 16.859], [4.451, 3.127, 18.286], [2.188, 5.169, 15.07], [3.038, 1.387, 20.168], [4.803, 6.821, 18.451], [5.132, 6.85, 17.042], [6.08, 1.578, 16.154], [0.634, 0.791, 19.635], [4.636, 8.026, 13.565], [2.03, 7.865, 17.39], [3.418, 6.234, 14.854], [9.748, 7.934, 14.703], [3.811, 8.941, 11.279], [8.601, 1.382, 14.692], [2.034, 1.014, 19.084], [7.013, 5.588, 21.886], [2.451, 8.57, 18.585], [6.471, 0.129, 16.697], [10.216, 6.666, 14.184], [1.052, 10.287, 22.019], [9.229, 5.431, 14.295], [8.388, 0.841, 13.255], [1.679, 8.359, 19.891], [4.673, 5.575, 12.764], [2.279, 4.829, 16.559], [3.994, 8.166, 18.988], [8.709, 4.572, 11.935], [4.963, 10.496, 12.94], [6.792, 9.4, 19.831], [4.679, 1.713, 15.854], [6.549, 4.066, 19.295], [0.966, 6.165, 15.006], [4.297, 4.87, 23.376], [8.43, 0.019, 18.282], [3.877, 6.637, 13.416], [8.265, 9.729, 19.666]]}, "structure_after_r2SCAN": {"cell_angstrom": [10.5, 10.5, 32.0], "elements": "Si O Si O Si O Si Si O O O Si O Si O O O Si O O O O Si O Si O O O O Si O O O O O O Si Si Si Si Si O O O O O Si O O O O O O O O O Si O O O Si Si O O O Si O Si O O Si Si O O Hf Hf O O Hf O Hf O O O O Hf Hf O Hf O Hf O O Hf O O O O O Hf O Hf O O O O Hf O O O O Hf O O Hf O O Hf Hf O O Hf O Hf Hf O Hf O O O Hf O O O Hf O O O O O O Hf Hf O P O P O O O P O P O P O P O O O O O O P P O P O P O O O O O O O O O O O O O O O P P", "tags": "010100001111110111111101100110010010111010000111100000100001010011010010121221122121122112221112211121211111221211112211122212121221221222121222111111111111111111111111111111111111111111", "positions_angstrom": [[3.743, 9.258, 7.144], [4.714, 4.071, 10.877], [0.996, 9.025, 6.302], [4.249, 1.525, 10.731], [5.669, 6.847, 7.31], [3.729, 0.395, 7.357], [1.188, 6.043, 5.983], [9.689, 3.949, 5.751], [8.3, 9.34, 12.509], [2.558, 7.071, 12.622], [6.612, 4.455, 13.525], [8.701, 1.429, 9.188], [1.342, 7.603, 10.263], [1.37, 3.744, 10.499], [6.398, 7.084, 8.735], [7.391, 6.815, 12.885], [4.618, 2.648, 13.095], [7.945, 5.315, 13.218], [0.168, 4.442, 9.709], [8.802, 0.456, 10.492], [6.926, 1.658, 14.756], [2.003, 4.226, 14.152], [3.985, 4.706, 6.104], [0.906, 2.291, 11.094], [4.098, 1.319, 12.335], [5.349, 4.508, 5.178], [6.988, 3.467, 7.012], [8.69, 2.904, 9.84], [2.555, 0.901, 12.519], [10.188, 5.199, 8.417], [9.614, 4.097, 7.378], [0.212, -0.037, 12.194], [8.946, 6.193, 8.701], [3.477, 3.138, 6.342], [1.767, 5.048, 11.398], [4.702, 2.614, 8.424], [5.499, 3.843, 12.362], [7.517, 8.082, 11.931], [4.14, 2.929, 9.895], [4.295, 1.884, 7.04], [7.864, 3.798, 10.875], [2.595, 9.152, 5.994], [4.532, 5.652, 7.354], [8.241, 4.316, 5.046], [0.747, 9.041, 7.913], [2.611, 3.367, 9.556], [1.401, 6.611, 11.559], [8.148, 7.61, 10.553], [0.065, 6.751, 12.515], [8.18, 1.117, 6.008], [0.695, 7.567, 5.635], [9.844, 1.242, 8.017], [0.072, 10.287, 5.814], [0.232, 5.026, 5.165], [1.63, 10.324, 10.054], [2.716, 5.594, 5.579], [6.854, 4.629, 5.86], [5.634, 1.477, 6.227], [7.288, 1.22, 8.418], [6.728, 2.932, 11.6], [9.772, 1.103, 6.366], [9.135, 10.61, 12.038], [5.046, 8.304, 6.807], [3.22, 8.6, 8.537], [7.146, 5.074, 10.162], [7.634, 6.471, 9.534], [6.85, 6.189, 6.37], [1.752, 8.89, 9.25], [0.929, 5.877, 7.594], [10.278, 2.436, 5.567], [1.393, 0.737, 11.397], [7.044, 1.832, 6.922], [9.726, 5.189, 23.142], [3.168, 3.32, 24.787], [2.724, 4.296, 18.213], [1.919, 6.812, 26.374], [6.022, 5.066, 26.797], [9.619, 8.689, 22.956], [3.01, 10.076, 22.665], [0.773, 5.063, 26.8], [1.92, 3.314, 26.373], [3.903, 1.539, 22.889], [8.417, 3.313, 24.788], [6.565, 0.913, 22.195], [4.717, 3.557, 21.176], [9.831, 8.562, 25.269], [7.169, 3.314, 26.374], [2.082, 5.288, 22.39], [3.207, 3.545, 22.675], [0.775, 8.563, 26.794], [4.582, 8.566, 25.269], [5.696, 10.316, 24.984], [9.664, 3.375, 20.735], [5.758, 5.262, 20.511], [6.126, 7.096, 19.306], [0.775, 1.564, 26.796], [8.416, 6.817, 24.787], [9.532, 1.309, 23.07], [4.616, 6.829, 21.229], [5.69, 8.531, 20.935], [3.216, 5.068, 26.746], [8.635, 6.765, 22.609], [0.445, 6.811, 24.984], [4.363, 10.053, 21.082], [4.41, 8.591, 23.175], [1.978, 8.204, 22.399], [8.119, 10.383, 22.752], [7.183, 8.534, 22.226], [0.447, 3.314, 24.983], [3.166, 10.314, 24.786], [2.736, 10.421, 18.243], [9.832, 5.062, 25.27], [10.15, 6.765, 21.198], [1.594, 4.743, 19.69], [10.494, 1.725, 21.334], [6.654, 2.6, 17.007], [8.466, 1.568, 26.745], [1.918, 10.313, 26.371], [0.426, 8.674, 21.18], [1.395, 2.939, 22.051], [8.201, 8.616, 16.792], [9.832, 1.565, 25.27], [6.024, 1.564, 26.799], [7.168, 6.815, 26.372], [5.084, 1.496, 21.036], [3.217, 8.564, 26.744], [3.343, 6.776, 22.756], [3.216, 1.566, 26.739], [9.434, 8.749, 19.607], [8.463, 5.066, 26.742], [4.582, 5.066, 25.27], [8.891, 0.304, 20.728], [8.467, 8.565, 26.746], [8.416, 10.316, 24.788], [0.375, 4.803, 21.307], [5.696, 3.315, 24.985], [3.167, 6.815, 24.787], [6.025, 8.567, 26.796], [6.024, 8.631, 11.563], [0.443, 10.313, 24.984], [8.871, 0.358, 15.616], [4.584, 1.564, 25.268], [7.17, 10.315, 26.375], [5.696, 6.816, 24.982], [5.967, 3.013, 18.372], [9.192, 2.847, 15.11], [4.705, 9.068, 12.212], [2.089, 2.353, 17.921], [4.168, 5.802, 18.795], [6.098, 1.804, 19.306], [8.119, 10.052, 16.745], [4.528, 3.32, 18.077], [2.058, 5.359, 15.052], [3.18, 1.624, 20.037], [4.946, 7.059, 18.246], [5.251, 7.116, 16.835], [6.047, 1.457, 16.035], [0.797, 0.965, 19.522], [4.599, 8.024, 13.475], [2.194, 8.13, 17.218], [3.366, 6.31, 14.818], [9.746, 8.194, 14.438], [3.579, 9.012, 11.302], [8.539, 1.642, 14.655], [2.178, 1.241, 18.949], [7.227, 5.785, 21.609], [2.612, 8.827, 18.417], [6.629, 0.119, 16.673], [10.159, 6.862, 14.054], [1.209, 10.497, 21.917], [9.145, 5.678, 14.294], [8.721, 1.241, 13.187], [1.833, 8.62, 19.718], [4.6, 5.542, 12.758], [2.135, 5.113, 16.563], [4.148, 8.392, 18.834], [8.758, 4.534, 12.033], [4.964, 10.472, 12.855], [6.989, 9.596, 19.674], [4.617, 1.434, 15.875], [6.68, 4.209, 18.981], [0.905, 6.417, 14.926], [4.454, 5.077, 23.241], [8.644, 0.214, 18.155], [3.828, 6.644, 13.361], [8.468, 9.894, 19.51]]}, "run_times": ["melt and quench of 2 cells with the learned potential PET-MAD, 64 runs (186 atoms): 3,452 to 8,199 s each on 4 vCPUs (AMD EPYC, Intel Xeon).", "r²SCAN relaxation, 126 runs (186 atoms): 158 to 898 s each on 16 vCPUs (AMD EPYC, Intel Xeon).", "HSE06 single point, 4 runs (186 atoms): 742 to 1,096 s each on 16 vCPUs (AMD EPYC)."]}